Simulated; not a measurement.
{"formula": "Sr3InO", "space_group": "Pm-3m", "property": "surface energy and work function", "of": {"face": "(1 1 1)", "terminations": ["Sr3In, with O at 1.49 Å beneath it as cut", "O, with Sr3In at 1.49 Å beneath it as cut"]}, "method": {"name": "r²SCAN+rVV10 on a slab", "program": "dft", "known_error": "In our r²SCAN tests on four faces of Fe and Ni, work functions were 0.25 to 1.0 eV too low, and Fe's mean surface energy matched measurement; other magnets' are untested."}, "notes": ["The slab was started in the crystal's magnetic order, and no other was tried at the face.", "The surface stress is rough: in our test on one face of a metal, it went from 0.8 to 1.9 N/m with the mesh and the thickness.", "The cut breaks 12.9 Sr–In (3.64 to 3.69 Å) and 6.5 Sr–O (2.54 to 2.61 Å) bonds per nm², for the two new faces together.", "The slab's two sides differ, so its energy and stress are their means, and any pair of numbers is in the order of the terminations.", "The slab is bare and stoichiometric. A learned potential (PET-OMat) chose its cut and starting positions, from which r²SCAN+rVV10 relaxed it, with its middle held. A reconstruction may have been missed, and no other thickness was tried.", "The remaining notes are on the crystal's structure and ground state.", "r²SCAN+rVV10 can give a metal moments that are too large, or that the real one lacks, and can choose the wrong order."], "caution": "The crystal's structure or ground state is in some doubt; see the notes after the results.", "values": {"mean_surface_energy_J_per_m2": 0.97, "work_function_eV": [3.44, 3.16], "mean_tensile_surface_stress_averaged_over_directions_N_per_m": -0.5, "outer_atoms_move_out_from_slab_middle_A": [{"In": -0.08, "Sr": 0.0}, {"O": -0.62}]}, "structure": {"cell": {"a": 5.178}, "sites": [["Sr", "3c", 0, 0.5, 0.5], ["In", "1a", 0, 0, 0], ["O", "1b", 0.5, 0.5, 0.5]], "relaxed_in": "r²SCAN+rVV10", "starting_structure": "a calculated one, made by putting other elements into a structure from the Materials Project or the Crystallography Open Database and relaxing it with the learned potential PET-OMat", "slab": {"atoms": 80, "thickness_A": 12.0, "surface_cell": {"a": 7.38, "b": 25.17, "gamma": 90.0}}}, "ground_state": {"method": "r²SCAN+rVV10", "program": "dft", "energy_above_hull_meV_per_atom": 0, "magnetic_order": "antiferromagnetic"}, "notes_on_the_results": {"notes": ["Another cut of this face gives 0.96 J/m².", "The remaining notes are on the crystal's structure and ground state.", "In its magnetic order, a distortion strains the crystal by up to 1.6% and shifts atoms by up to 0.01 Å, which is averaged out in the structure that is given."]}, "run_times": {"this_property": ["The learned potential PET-OMat, first guess at the structure, which DFT may not use (20 atoms): 6 s on 4 vCPUs (Intel Xeon).", "The learned potential PET-OMat, screening and relaxations of candidate slabs, 4 runs: from 48 s (at most 96 atoms, 1 face) to 3.7 min (at most 142 atoms, 2 faces) on 16 vCPUs (AMD EPYC), summing to 7.1 min.", "r²SCAN+rVV10 relaxation in a fixed cell, 5 runs (spin-polarised, cell with vacuum): from 55 s (20 atoms, 49 k-points, 5 steps) to 12 min (80 atoms, 10 k-points, 7 steps) on 16 vCPUs (AMD EPYC), summing to 20 min.", "r²SCAN+rVV10 relaxation in a fixed cell (80 atoms, 10 k-points, spin-polarised, cell with vacuum, 10 steps): 18 min on 32 vCPUs (AMD EPYC).", "r²SCAN+rVV10 single point, 9 runs (spin-polarised): from 48 s (20 atoms, 484 k-points) to 24 min (80 atoms, 24 k-points, cell with vacuum) on 16 vCPUs (AMD EPYC), summing to 59 min.", "Together these used 32 vCPU-hours.", "These runs were for 6 cuts of its faces together."]}}